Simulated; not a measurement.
{"formula": "HgSe", "space_group": "P3_221", "property": "shifts of the vibrations at Γ with pressure", "method": {"name": "harmonic modes at Γ, from force constants by displacements in r²SCAN+rVV10, in cells with 2% less and more volume, with the shape and atoms relaxed", "program": "The DFT code, with our own scripts for the modes and their slopes", "known_error": "In our tests on 14 insulators without moments, half of 62 measured slopes, all under 10 cm⁻¹ per GPa, were met within 0.4, and nine in ten within 1.1."}, "notes": ["A Grüneisen parameter is −d ln ν/d ln V, and a slope is that times the frequency over the bulk modulus, both at zero pressure and 0 K.", "Under 50 cm⁻¹ neither a Grüneisen parameter nor a slope counts as a value, since a small error in the forces can change them much.", "In our tests, two codes' Grüneisen parameters differed by up to 0.15 for lines above 170 cm⁻¹, and mostly by up to 0.4 for those from 90 to 150, and none under 90 was compared. For a line near 90 cm⁻¹ that pressure softens fast, they were −5.9 and −4.4.", "Polar modes are taken at their transverse frequencies.", "The values leave out spin–orbit coupling.", "The remaining notes are on the crystal's structure and ground state.", "Without spin–orbit coupling, a narrow gap in r²SCAN+rVV10 of a compound of Sb, Te, Hg or Tl can be too wide as well as too narrow."], "structure": {"cell": {"a": 4.299, "c": 9.793}, "sites": [["Hg", "3a", 0.3041, 0, "2/3"], ["Se", "3b", 0.4857, 0, "1/6"]], "relaxed_in": "r²SCAN+rVV10", "starting_structure": "a calculated one from the Materials Project"}, "values": {"highest_mode_slope_cm-1_per_GPa": -3.1, "highest_mode_gruneisen_parameter": -0.35, "least_gruneisen_parameter_of_modes_from_50_cm-1": -1.1, "modes": [{"frequency_cm-1": 30, "symmetry": "A2", "allowed_in": "infrared", "gruneisen_parameter": null, "slope_cm-1_per_GPa": null, "kinetic_energy_and_motion": "Hg 83%, Se 17%"}, {"frequency_cm-1": 38, "symmetry": "A1", "allowed_in": "Raman", "gruneisen_parameter": null, "slope_cm-1_per_GPa": null, "kinetic_energy_and_motion": "Hg 99%"}, {"frequency_cm-1": 39, "symmetry": "E", "allowed_in": "Raman and infrared", "gruneisen_parameter": null, "slope_cm-1_per_GPa": null, "kinetic_energy_and_motion": "Hg 93%"}, {"frequency_cm-1": 71, "symmetry": "E", "allowed_in": "Raman and infrared", "gruneisen_parameter": 1.0, "slope_cm-1_per_GPa": 2.9, "kinetic_energy_and_motion": "Hg 73%, Se 27%"}, {"frequency_cm-1": 75, "symmetry": "A2", "allowed_in": "infrared", "gruneisen_parameter": 2.8, "slope_cm-1_per_GPa": 8.6, "kinetic_energy_and_motion": "Se 91%"}, {"frequency_cm-1": 78, "symmetry": "E", "allowed_in": "Raman and infrared", "gruneisen_parameter": 2.2, "slope_cm-1_per_GPa": 6.9, "kinetic_energy_and_motion": "Se 82%, Hg 18%"}, {"frequency_cm-1": 149, "symmetry": "A1", "allowed_in": "Raman", "gruneisen_parameter": -1.1, "slope_cm-1_per_GPa": -6.4, "kinetic_energy_and_motion": "Se 99%; stretches Hg–Se"}, {"frequency_cm-1": 170, "symmetry": "E", "allowed_in": "Raman and infrared", "gruneisen_parameter": -0.45, "slope_cm-1_per_GPa": -3.1, "kinetic_energy_and_motion": "Se 93%; stretches Hg–Se"}, {"frequency_cm-1": 216, "symmetry": "E", "allowed_in": "Raman and infrared", "gruneisen_parameter": -0.44, "slope_cm-1_per_GPa": -3.9, "kinetic_energy_and_motion": "Se 64%, Hg 36%; stretches Hg–Se"}, {"frequency_cm-1": 221, "symmetry": "A2", "allowed_in": "infrared", "gruneisen_parameter": -0.35, "slope_cm-1_per_GPa": -3.1, "kinetic_energy_and_motion": "Se 63%, Hg 37%; stretches Hg–Se"}], "bulk_modulus_GPa": 25, "percent_change_of_axes_for_1_percent_of_volume": {"a": 0.42, "c": 0.17}}, "measured": ["Measured on HgSe (F-43m): bulk modulus 48.3 GPa.", "Measured on HgSe (F-43m): bulk modulus 53.8 GPa."], "ground_state": {"method": "r²SCAN+rVV10", "program": "dft", "energy_above_hull_meV_per_atom": 0, "magnetic_order": "none"}, "notes_on_the_results": {"notes": ["A separate calculation of its harmonic spectrum, by frozen waves, found no imaginary mode at its own wavevectors."]}, "run_times": {"this_property": ["r²SCAN+rVV10 relaxation in a fixed cell, 5 runs (6 atoms, 243 k-points): from 7 s (1 step) to 13 s (4 steps) on 16 vCPUs (AMD EPYC), summing to 47 s.", "r²SCAN+rVV10 finite-difference Γ-point phonons with their ground state, 4 runs (6 atoms): from 44 s (196 k-points) to 95 s (576 k-points) on 16 vCPUs (AMD EPYC), summing to 5.3 min.", "Together these used 97 vCPU-minutes."]}}